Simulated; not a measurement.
{"material": "amorphous In₁₇Se₈₃", "nominal_atomic_percent": {"In": 17.0, "Se": 83.0}, "how_its_cells_were_made": "A learned potential (a NEP) cooled 6 melts of about 100 atoms (starting temperature 1200 K) at 0.7 to 2.1 K/ps, under 0.3 GPa, and another, PET-MAD, annealed them. VASP, in r²SCAN+rVV10 without spin, then relaxed each glass's atoms and volume at 0 K. The melts were cooled under a load, which was chosen to bring six trial glasses near their measured densities. So fast a quench leaves more disorder than a real glass has, and the composition may really crystallise or unmix.", "cell": "Number 1 of 6. One cell's values scatter about the glass's.", "atoms_in_the_cell": {"In": 18, "Se": 86}, "structure": {"method": "A learned potential's quench, last relaxed in r²SCAN+rVV10 by our DFT code.", "cubic_cell_side_angstrom": 14.461, "positions_angstrom": {"In": [[2.27, 13.87, 3.9], [2.62, 12.63, 0.23], [11.47, 7.34, 8.1], [3.63, 9.16, 9.47], [11.6, 1.24, 10.52], [3.01, 11.6, 6.7], [3.9, 10.68, 2.92], [4.41, 8.45, 5.95], [3.88, 9.22, 13.27], [0.62, 2.69, 4.51], [12.06, 11.95, 8.63], [10.02, 2.92, 7.43], [11.68, 5.31, 4.81], [1.64, 3.01, 10.64], [2.42, 12.15, 10.46], [1.18, 0.53, 7.34], [13.75, 4.23, 7.92], [7.28, 6.11, 6.03]], "Se": [[9.91, 10.7, 0.31], [5.91, 9.74, 11.6], [2.29, 5.58, 13.5], [6.42, 12.61, 13.25], [5.5, 1.46, 0.59], [12.37, 10.49, 5.46], [1.61, 11.22, 4.39], [2.28, 10.07, 0.7], [4.28, 6.66, 12.94], [10.35, 1.7, 3.45], [0.64, 13.86, 1.54], [1.65, 3.29, 6.85], [9.17, 0.32, 11.55], [5.27, 10.74, 5.18], [3.52, 14.2, 6.25], [1.93, 9.69, 11.36], [8.05, 2.62, 5.74], [14.0, 1.89, 9.37], [2.64, 2.08, 2.93], [12.13, 9.83, 14.38], [1.35, 5.56, 9.96], [13.45, 4.01, 2.98], [7.68, 6.2, 2.11], [2.82, 13.78, 12.4], [7.47, 13.19, 3.87], [12.35, 12.95, 11.1], [8.24, 6.71, 11.03], [6.87, 2.92, 10.82], [7.14, 11.5, 0.82], [10.21, 0.33, 8.37], [5.65, 4.0, 3.02], [9.44, 11.36, 8.87], [0.99, 7.08, 2.51], [11.85, 13.89, 6.92], [13.13, 9.49, 8.75], [10.26, 3.76, 9.98], [13.5, 6.51, 6.54], [12.05, 0.88, 2.04], [7.4, 7.68, 3.95], [11.12, 6.21, 0.53], [9.68, 12.98, 3.12], [10.04, 12.6, 11.61], [13.37, 11.77, 14.26], [5.78, 4.26, 7.04], [12.25, 2.96, 6.13], [11.05, 0.55, 14.37], [3.64, 1.84, 9.44], [3.91, 5.49, 7.83], [2.25, 8.9, 7.27], [0.54, 6.25, 12.08], [10.49, 9.07, 5.9], [10.53, 4.71, 13.22], [5.16, 1.32, 11.17], [7.17, 0.3, 13.82], [0.1, 0.62, 12.78], [4.3, 13.19, 2.18], [0.75, 12.6, 8.5], [8.64, 3.6, 14.05], [13.44, 8.85, 3.96], [9.4, 8.48, 9.81], [4.31, 6.83, 3.95], [14.37, 0.2, 5.03], [13.01, 8.85, 11.01], [11.66, 7.56, 3.26], [9.14, 7.43, 0.73], [8.88, 10.56, 6.69], [12.07, 5.28, 9.91], [4.56, 11.6, 8.99], [7.82, 13.45, 6.23], [6.83, 4.33, 12.71], [10.74, 9.22, 11.64], [9.73, 5.71, 6.79], [6.94, 2.16, 2.32], [9.89, 3.97, 3.12], [6.47, 8.12, 7.74], [13.97, 11.89, 2.12], [5.13, 6.87, 9.34], [12.5, 1.93, 13.09], [7.38, 8.14, 12.66], [6.68, 0.95, 6.71], [2.04, 6.24, 4.42], [0.36, 5.09, 1.41], [5.89, 9.6, 1.21], [9.88, 10.66, 2.68], [4.2, 2.94, 4.52], [1.38, 2.56, 13.16]]}}, "density": {"method": "The volume that VASP's r²SCAN+rVV10 gave after the learned potential's quench.", "known_error": "It was about 4% under the measured density in 32 chalcogenide glasses and films.", "g_per_cm3": 4.86}, "thermal_conductivity": {"method": "Calculated by the harmonic theory of Allen and Feldman, in r²SCAN+rVV10 without spin, by our plane-wave PAW DFT code. That relaxed the cell's atoms again at its volume, to 0.003 eV/Å, and found its force constants by perturbation theory, at 300 eV and Γ. They were interpolated to 4×4×4 wavevectors. The long-ranged forces of the Born charges are left out in this cell, where the filled and empty levels at that k-point, which may be a defect's, lie within 0.5 eV, and the levels there are smeared by 0.05 eV. A mode's diffusivity sums its couplings to the others by the heat flux, and we gave that sum's delta function a Gaussian's standard deviation of 0.35 meV, which is four spacings of the lower half of the modes. The modes have Bose–Einstein statistics, and the structure is frozen at every temperature. Anharmonicity, the long free paths of sound waves, any electrons' heat and a film's interfaces are left out.", "known_error": "It usually reads low, and it failed its check on changes. For about 35 chalcogenide glasses and films at room temperature, it gave a median of about 0.75 of the measured value, and 0.6 to 1.15 for eight in ten. Most bulk selenides read about 0.7, as did Ge₂Sb₂Te₅, the best-measured film, while one laboratory's films and two Te-rich glasses mostly read high. It followed the changes among bulk Ge–Ga–Se glasses, but among like tellurides it did worse than assuming none. Other temperatures are unchecked, and many such glasses soften or crystallise below 600 K.", "at_300_k_w_per_m_k": 0.162, "along_x_y_and_z_at_300_k_w_per_m_k": [0.15, 0.173, 0.164], "by_temperature_w_per_m_k": {"100 K": 0.149, "150 K": 0.157, "200 K": 0.16, "250 K": 0.161, "300 K": 0.162, "400 K": 0.163, "500 K": 0.164, "600 K": 0.164}}, "notes_on_the_results": {"remarks": ["1 of the 6 melts showed Bragg peaks at first, and ended amorphous only when cooled again, faster."]}, "run_times": ["r²SCAN+rVV10 relaxation, perturbation theory and Allen–Feldman sums in our DFT code (104 atoms): 1,200 s on 16 vCPUs (AMD EPYC)."]}